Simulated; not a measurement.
{"formula": "Ca3Pt4Zn4", "space_group": "Immm", "property": "orbital make-up of the electronic states", "method": {"name": "r²SCAN, with Löwdin's projections of the states", "program": "our DFT code", "known_error": "In our tests on 61 crystals, our DFT code and VASP agreed within 0.05 eV on a centre and 1 point on a share nine times in ten, but another choice of orbitals often changes a share by 10 to 60% of itself, and typically moves a centre by 0.1 eV, or by 0.3 for an early metal's d and 0.7 for a metal's p."}, "notes": ["Our DFT code projects the states on free atoms' orbitals, made orthogonal by Löwdin's method, and our own script averages over energy, so counts and shares are approximate.", "A shell's centre is the mean energy of the middle 80% of its filled states, over all its element's atoms, and its marks are the means around their 10% and 90% points. Its count includes its share of the bonds, so a formally empty shell has one too.", "In our tests against measurement (in arXiv:1505.05245 and arXiv:2007.11150), r²SCAN put the d states of Zn and Cd 1.6 to 3.2 eV too high.", "Energies are from the Fermi level, and states are counted down to −12 eV, or −17 for Zn 3d. A shell may have gaps between its marks, so its centre is a mean and needn't be a level. Weight in a distant band can pull a mark far out, and the centre too.", "Densities of states are of both spins, and are converged to about 5%, except beside narrow peaks and in dips. Those at the Fermi level are averaged over about 0.1 eV, so beside a steep edge they take in its tail.", "The empty d shell of Ca is projected on for the shares, and not for the counts.", "The d shell of Ca is wide enough to take in part of the neighbours' states, so its weight at the Fermi level can be too high.", "These states are calculated without spin–orbit coupling, which would split Pt 5d."], "caution": "Some of these results are doubtful; see the notes after them.", "structure": {"cell": {"a": 4.194, "b": 7.153, "c": 13.917}, "sites": [["Ca", "2a", 0, 0, 0], ["Ca", "4j", 0.5, 0, 0.3764], ["Pt", "4h", 0, 0.1892, 0.5], ["Pt", "4i", 0, 0, 0.2212], ["Zn", "8l", 0, 0.3083, 0.3271]], "relaxed_in": "r²SCAN", "starting_structure": "a calculated one from the Alexandria database"}, "values": {"filled_shells": {"Pt 5d": {"electrons_per_atom": 9.5, "centre_eV": -3.08, "lower_mark_eV": -4.6, "upper_mark_eV": -1.9}, "Zn 3d": {"electrons_per_atom": 10.0, "centre_eV": -7.31, "lower_mark_eV": -7.6, "upper_mark_eV": -6.8}}, "states_at_the_fermi_level_per_eV_per_atom": 0.37, "mean_states_per_eV_per_atom_in_ranges_from_the_fermi_level": {"−1.5 to 0 eV": 0.31, "−0.3 to 0 eV": 0.31, "0 to 0.3 eV": 0.38, "0 to 1.5 eV": 0.41}, "shares_at_the_fermi_level_percent": {"Ca 3d": 19, "Pt 5d": 18, "Zn 3d": 1, "the rest": 62}, "states_at_the_fermi_level_per_eV_per_atom_of_its_element": {"Ca 3d": 0.26, "Pt 5d": 0.19, "Zn 3d": 0.008}}, "ground_state": {"method": "r²SCAN", "program": "our DFT code", "energy_above_hull_meV_per_atom": 35, "magnetic_order": "none"}, "notes_on_the_results": {"notes": ["Within 1.5 eV of the Fermi level the density of states, per eV and atom and averaged over about 0.1 eV, is highest (0.56) at the upper end of that range. Within 1.5 eV of the Fermi level it is lowest (0.24) at −0.40 eV.", "The rest of the states lies in shells that aren't named, such as most elements' outer s, or in no orbital, as between the atoms. At the Fermi level it is so large that the named shells are a poor description. Most metals' empty p shells aren't projected on, so their neighbours' counts and shares take in part of that weight."]}, "run_times": {"this_property": ["Our DFT code, r²SCAN single point with density of states, 2 runs (11 atoms, 9×9×9 k-mesh, 16×16×16 k-mesh for the density of states): 60 to 65 s each on 16 vCPUs (AMD EPYC).", "Of these, the runs added for the analysis of the shells (methods run: r²SCAN) used 17 vCPU-minutes.", "Of these, the runs added for the analysis of the Fermi level (methods run: r²SCAN) used 16 vCPU-minutes.", "A calculation may also rest on runs that weren't added for it."]}}